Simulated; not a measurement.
{"formula": "Mg3MoN4", "space_group": "Pmn2_1", "property": "core-level shift in X-ray photoemission", "of": {"line": "Mg 2p", "reference": "magnesium, in space group 194"}, "method": {"name": "r²SCAN without spin–orbit coupling, with a core electron taken out of one atom in a supercell of 64 atoms, and the valence electrons relaxed (ΔSCF). Our own script subtracts the reference crystal's result", "program": "VASP 6.6.1, with our DFT code and pydefect 0.10.1 for a charged supercell's images", "known_error": "In our tests on 31 lines of mostly covalent crystals with a gap and no oxygen or halogen, it missed the measured shifts by 0.3 eV on average, usually too high, and by about 0.9 in diamond, AlN and ZnS, while in ionic oxides most shifts were about 1 eV too high."}, "notes": ["The hole leaves the supercell charged. The screening part includes a correction of +0.46 eV for its periodic images, with the electrons' permittivity of 4.7 to 5.0 that our DFT code gives in r²SCAN.", "Counted from the valence band's top, as the known error's measurements of such crystals are too, a shift tells as much of that top as of the atom's charge. Counted from the Fermi level, as most spectra are, the line would lie higher by up to that top's real distance from the conduction band. The top is r²SCAN's, whose error differs between kinds of state, so a small shift between two crystals with unlike tops may be the functional's.", "The sites of Mg are numbered as the structure lists them, and a value without a site is the mean over its atoms.", "A positive shift is a higher binding energy than the reference's. The initial-state part is from the level's depth in the ground state, and the screening part is positive where the hole is screened less well than in the reference. Satellites, vibrations and surfaces are left out.", "The level's depth is from the crystal's own cell, and the screening part from two runs of the supercell with the same settings, with the hole and without. There the hole's atom is a species of its own, and the others may have softer PAW files.", "The reference was calculated at its measured structure.", "The remaining notes are on the crystal's structure and ground state.", "The gap in r²SCAN is typically 20 to 30% too narrow, by our tests."], "caution": "The crystal's structure or ground state is in some doubt; see the notes after the results.", "values": {"binding_energy_from_the_valence_band_top_eV": 47.84, "binding_energy_shift_eV": -1.66, "initial_state_part_eV": -3.21, "screening_part_eV": 1.56, "binding_energy_from_the_valence_band_top_by_site_eV": {"Mg1": 47.96, "Mg2": 47.78}, "binding_energy_shift_by_site_eV": {"Mg1": -1.54, "Mg2": -1.72}, "initial_state_part_by_site_eV": {"Mg1": -3.11, "Mg2": -3.27}, "screening_part_by_site_eV": {"Mg1": 1.56, "Mg2": 1.55}, "counted_from": "the valence band's top", "reference_counted_from": "the Fermi level"}, "structure": {"cell": {"a": 6.726, "b": 5.816, "c": 5.229}, "sites": [["Mg", "2a", 0, 0.1612, 0], ["Mg", "4b", 0.2476, 0.3309, 0.4993], ["Mo", "2a", 0, 0.8293, 0.4906], ["N", "2a", 0, 0.1351, 0.5969], ["N", "2a", 0, 0.8266, 0.1381], ["N", "4b", 0.2305, 0.6774, 0.5976]], "relaxed_in": "r²SCAN", "starting_structure": "a calculated one from the Materials Project"}, "ground_state": {"method": "r²SCAN", "program": "our DFT code", "energy_above_hull_meV_per_atom": 0, "magnetic_order": "none"}, "notes_on_the_results": {"notes": ["The remaining notes are on the crystal's structure and ground state.", "Learned potentials relaxed some other structures of this formula and put them higher, and DFT didn't calculate them, so one may still be lower."]}, "run_times": {"this_property": ["Our DFT code, r²SCAN DFPT permittivity and Born charges with their ground state (16 atoms, 48 k-points, further k-points of its own for the field's response): 12 s on 16 vCPUs (AMD EPYC).", "pydefect, image-charge correction: 2 s on 4 vCPUs (Intel Xeon).", "Its runs, timed or not, include those on its reference."]}}